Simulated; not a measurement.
{"formula": "CsNa2AuO2", "space_group": "Pnnm", "property": "band gap", "method": {"name": "HSE06, without phonons or spin–orbit coupling, but for the values that name the coupling", "program": "dft", "known_error": "In our tests on 150 semiconductors to which it gave 1 to 4 eV, HSE06 missed the measured gap by 0.3 eV on average, and was up to about 1 eV too narrow in ionic ones."}, "notes": ["The change that spin–orbit coupling makes to the gap is from HSE06 made self-consistent with it.", "In our tests on 16 gaps under 4 eV, HSE06 with the coupling was 0.2 eV narrower than measured on average, and it can be 1 eV narrower in an ionic crystal.", "Coordinates of k are in the reciprocal axes of the conventional cell."], "structure": {"cell": {"a": 5.838, "b": 9.883, "c": 4.143}, "sites": [["Cs", "2a", 0, 0, 0], ["Na", "4g", 0.4665, 0.2217, 0], ["Au", "2c", 0, 0.5, 0], ["O", "4g", 0.1937, 0.6686, 0]], "relaxed_in": "r²SCAN", "starting_structure": "a calculated one, made by putting other elements into a structure from the Materials Project or the Crystallography Open Database and relaxing it with the learned potential PET-OMat"}, "values": {"band_gap_eV": 3.19, "gap_type": "direct", "valence_top_at": "zone-boundary point k = (0, 0.5, 0.5)", "conduction_bottom_at": "zone-boundary point k = (0, 0.5, 0.5)", "least_direct_gap_eV": 3.19, "band_gap_with_spin_orbit_eV": 2.99, "least_direct_gap_with_spin_orbit_eV": 2.99}, "ground_state": {"method": "r²SCAN", "program": "dft", "energy_above_hull_meV_per_atom": 0, "band_gap_eV": 2.32, "band_gap_with_spin_orbit_eV": 2.11, "magnetic_order": "none"}, "notes_on_the_results": {"notes": ["The conduction bands are as low at a point near k = (0, 0, 0.48), to within 0.01 eV."]}, "run_times": {"this_property": ["HSE06 single point with band energies, 2 runs (12 atoms): 10 s (16 k-points, bands at 3 k-points) and 16 s (48 k-points, bands at 4 k-points) on 16 vCPUs (AMD EPYC).", "HSE06+SOC single point with band energies (12 atoms, 16 k-points, bands at 3 k-points): 38 s on 16 vCPUs (AMD EPYC).", "Together these used 17 vCPU-minutes."]}}